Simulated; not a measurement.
{"formula": "HfMnCo4", "space_group": "F-43m", "property": "magnetic ground state among collinear orders", "method": {"name": "r²SCAN", "program": "dft", "known_error": "On metals of V to Ni other than oxides and halides in our tests, it told rightly whether a magnet has a net moment or is an antiferromagnet in 82 of 96, made strong magnets' net moments 14% too large on average, and gave moments to 13 of 22 that have no magnetic order. Its competing phases and elements may have used one too. Put on one zero, their energies agreed within 0.13 meV per atom in nine of ten, but about one magnetic run in fifty ended in another state."}, "notes": ["The moments are spins alone, and a site's is that within a sphere whose radius is about 0.4 of its atom's shortest bond.", "The values with spin–orbit coupling rest on a further run, with no atom moved and the spins started along c. All the others leave it out.", "Moments that are too large can reverse the polarisation's sign, as they do in iron.", "In our tests r²SCAN made most magnetic metals' net moments too large, a few by over half. A weak moment can be several times too large, and even a large one may not be real."], "caution": "Some of these results are doubtful; see the notes after them.", "values": {"magnetic_order": "ferromagnetic", "kind_of_order_is_decided_in_this_method": true, "net_moment_μB_per_formula_unit": 9.5, "magnetisation_T": 1.44, "site_moments_μB": {"Hf": -0.33, "Mn": 3.76, "Co": 1.71}, "spin_polarisation_at_fermi_level_percent": -62, "with_spin_orbit": {"sizes_of_spin_moments_μB": {"Hf": 0.34, "Mn": 3.76, "Co": 1.72}, "net_spin_moment_μB_per_formula_unit": 9.52}, "without_it_on_the_same_k_points": {"sizes_of_spin_moments_μB": {"Hf": 0.34, "Mn": 3.76, "Co": 1.72}, "net_spin_moment_μB_per_formula_unit": 9.53}, "list_of_orders": [{"order": "parallel spins", "energy_meV_per_magnetic_atom": 0}, {"order": "spins opposed in 1/4 of the Co–Co pairs at 2.39 Å and 1/4 of the Co–Mn pairs at 2.80 Å", "energy_meV_per_magnetic_atom": 126}, {"order": "spins opposed in 1/3 of the Co–Co pairs at 2.39 Å and 1/3 of the Co–Mn pairs at 2.80 Å", "energy_meV_per_magnetic_atom": 133}]}, "structure": {"cell": {"a": 6.754}, "sites": [["Hf", "4a", 0, 0, 0], ["Mn", "4c", 0.25, 0.25, 0.25], ["Co", "16e", 0.6247, 0.6247, 0.6247]], "relaxed_in": "r²SCAN", "starting_structure": "a calculated one from the Open Quantum Materials Database"}, "ground_state": {"method": "r²SCAN", "program": "dft", "energy_above_hull_meV_per_atom": 0}, "notes_on_the_results": {"notes": ["By their coarse meshes of k-points, the list's energies can be several meV off.", "The polarisation is averaged over about 0.1 eV, and is negative since it favours the minority spin.", "The opposed moments on Hf are too small to count in the order's name, and over 0.5 μB they would make it ferrimagnetic.", "This is the lowest state found from 11 collinear starts. The list's distances and energies, per Mn or Co atom, are from rougher runs with fewer k-points, on the structure relaxed from parallel spins. With the two compared states relaxed and with the full k-points, the best other state lies 97 meV per Mn or Co atom higher. The list leaves out further states, from +159 up."]}}